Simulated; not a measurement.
{"formula": "BaMnO3", "space_group": "R-3m", "property": "electronic permittivity and Born charges", "method": {"name": "HSE06 perturbation theory, with the ions held, on the structure from r²SCAN+U (U = 1.7 eV on Mn), in its magnetic order", "program": "dft", "known_error": "In our tests of HSE06 on 15 magnetic insulators, beside four in which it gave no value or didn't finish, the electronic permittivity was typically 6% from the measured one, and no crystal's mean error was much over 10%, except in two compounds of Eu, whose values were 20 and 51% too high."}, "notes": ["The indices and the reflectance, at normal incidence, hold well below the gap and above the vibrations, and the polarisability is by Clausius and Mossotti's relation. A single permittivity is a mean over directions, and the single index and the reflectance follow from the mean electronic permittivity. The principal indices are listed lowest first, and the birefringence is their spread.", "Tensors have x along a and y in the plane of a and b, and a Born tensor is that of the atom at its site's listed position, with a row for each direction of the field. An element's sites are numbered in the structure's order.", "The structure's stability wasn't tested in HSE06.", "The remaining notes are on the crystal's structure and ground state.", "In our tests on oxides, the gap in r²SCAN with a U missed measured ones by 0.5 eV on average, and was about as often too wide as too narrow.", "r²SCAN+U can choose the wrong magnetic order, or give one to a crystal that really has none."], "values": {"electronic_permittivity": 5.21, "refractive_index": 2.28, "principal_refractive_indices": [2.167, 2.167, 2.499], "birefringence": 0.332, "reflectance_below_the_gap": 0.153, "electronic_polarisability_Å3_per_formula_unit": 9.05, "electronic_permittivity_tensor": [[4.69, 0, 0], [0, 4.69, 0], [0, 0, 6.24]], "born_charges_e": [{"site": "Ba1", "mean": 3.05, "tensor": [[3.27, 0, 0], [0, 3.27, 0], [0, 0, 2.6]]}, {"site": "Ba2", "mean": 2.91, "tensor": [[3.0, 0, 0], [0, 3.0, 0], [0, 0, 2.74]]}, {"site": "Mn1", "mean": 3.46, "tensor": [[1.75, 0, 0], [0, 1.75, 0], [0, 0, 6.89]]}, {"site": "Mn2", "mean": 4.81, "tensor": [[4.25, 0, 0], [0, 4.25, 0], [0, 0, 5.92]]}, {"site": "O1", "mean": -2.91, "tensor": [[-1.49, 0, 0], [0, -4.28, 1.66], [0, 2.27, -2.98]]}, {"site": "O2", "mean": -2.2, "tensor": [[-2.05, 0.42, 0.09], [0.42, -1.57, -0.05], [-0.17, 0.1, -2.98]]}]}, "structure": {"cell": {"a": 5.673, "c": 20.963}, "sites": [["Ba", "3a", 0, 0, 0], ["Ba", "6c", 0, 0, 0.2193], ["Mn", "3b", 0, 0, 0.5], ["Mn", "6c", 0, 0, 0.3813], ["O", "9e", 0.5, 0, 0], ["O", "18h", 0.1469, 0.8531, 0.5585]], "relaxed_in": "r²SCAN+U (U = 1.7 eV on Mn)", "starting_structure": "a calculated one from the Materials Project"}, "ground_state": {"method": "r²SCAN+U", "program": "dft", "energy_above_hull_meV_per_atom": 0, "magnetic_order": "antiferromagnetic"}, "run_times": {"this_property": ["HSE06 single point (30 atoms, 16 k-points, spin-polarised): 29 s on 16 vCPUs (AMD EPYC).", "HSE06 DFPT permittivity and Born charges with their ground state (30 atoms, 16 k-points, spin-polarised): 20 min on 32 vCPUs (AMD EPYC).", "Together these used 11 vCPU-hours."]}}